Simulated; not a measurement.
{"formula": "Cs3IO5", "space_group": "Cmcm", "property": "point defect", "of": {"defect": "Sr on Cs's site", "site": ["Cs", "8e", 0.2711, 0, 0]}, "method": {"name": "HSE06 supercell at one k-point, with the atoms held where r²SCAN left them after a search in PBEsol, and corrected for its size", "program": "VASP 6.6.1, with our DFT code for the band gap and the permittivities, and pydefect 0.10.1 for the correction"}, "notes": ["VASP then ran HSE06 on three of the defect's structures and on the perfect cell, with the atoms held. Those are the states that were stable in r²SCAN or might become so, and the hybrid hasn't tested any other charge. The valence-band top is the perfect cell's highest level, moved by r²SCAN's step from its k-point to the true top, and the gap of 4.0 eV is HSE06's by our DFT code. These values leave out spin–orbit coupling, which hardly changes the ground state's gap.", "Only the nearest neighbours are listed, so longer bonds may be left out.", "The remaining notes are on the crystal's structure and ground state.", "The gap in r²SCAN is typically 20 to 30% too narrow, by our tests."], "caution": "Some of these results are doubtful; see the notes after them.", "values": {"host_band_gap_eV": 3.98, "stable_charges": [1, 0, -1], "transition_levels": [{"charges": "+1/0", "above_valence_band_eV": 2.89, "below_conduction_band_eV": 1.09}, {"charges": "0/-1", "above_valence_band_eV": 3.11, "below_conduction_band_eV": 0.87}]}, "structure": {"cell": {"a": 9.696, "b": 8.817, "c": 9.321}, "sites": [["Cs", "4c", 0, 0.2008, 0.25], ["Cs", "8e", 0.2711, 0, 0], ["I", "4c", 0, 0.7415, 0.25], ["O", "4c", 0, 0.5339, 0.25], ["O", "8f", 0, 0.1685, 0.5722], ["O", "8g", 0.1921, 0.7481, 0.25]], "relaxed_in": "r²SCAN", "starting_structure": "a calculated one from the Materials Cloud three-dimensional crystals database, as copied in the data set Massive Atomic Diversity"}, "ground_state": {"method": "r²SCAN", "program": "our DFT code", "energy_above_hull_meV_per_atom": 0, "magnetic_order": "none"}, "notes_on_the_results": {"notes": ["Charges from +1 to −1 were calculated, in a supercell of 54 atoms whose images lie 9.7 Å apart. There, at one mean-value k-point, away from Γ, VASP relaxed 13 defect structures with PBEsol, and then, with r²SCAN, the best at each charge that the defect held. A relaxation stops, often at its first step in the second functional, once it is predicted to gain under 4 meV more in the first or 8 meV in the second, and that gain is counted. One that runs out of steps may have up to 50 meV left. The size correction (after Kumagai and Oba) uses a static permittivity of 7.9 to 9.3 by axis. Of two sites it is on the one that is lowest at a charge of +1, by 0.69 eV in PBEsol. Its other charges were started only there, and on another site its levels may differ.", "As the Fermi level rises through the gap, the defect's charge goes from +1 to 0, then −1. (+1/0) lies 2.89 eV above the valence-band top and 1.09 eV below the conduction-band bottom. (0/−1) lies 3.11 eV above the valence-band top and 0.87 eV below the conduction-band bottom.", "Counting from the valence-band top, the study from r²SCAN's energies, in the same gap, has (+1/0) at 2.78 eV; (0/−1) at 3.12 eV.", "At a charge of +1, it has 6 O at 2.54 to 2.68 Å, where Cs had 10 O at 3.09 to 3.73 Å (of which 4 O are now 3.52 to 4.30 Å away), and lies 0.4 Å off the site, and 4 O atoms have moved 0.7 to 0.9 Å towards the defect's site. At a charge of 0, with one unpaired electron and 95% of the atoms' spin on four O and one I, it has 6 O at 2.53 to 2.65 Å, where Cs had 10 O at 3.09 to 3.73 Å (of which 4 O are now 3.61 to 4.46 Å away), and lies 0.6 Å off the site, and 2 O atoms have moved 0.9 to 1.1 Å towards the defect's site. At a charge of −1, it has 7 O at 2.45 to 2.86 Å, where Cs had 10 O at 3.09 to 3.73 Å (of which 3 O are now 3.47 to 4.36 Å away), and lies 0.6 Å off the site, and 3 O atoms have moved 0.8 to 0.9 Å off their sites.", "At a charge of 0, HSE06 leaves a force of 0.8 eV/Å, net of any in the perfect cell, on an atom, so that state might gain up to some tenths of an eV by relaxing.", "At a charge of 0 and −1 at least one starting structure didn't settle, or rearranged the whole cell, and is left out.", "The charge 0 is stable by only 0.11 eV, which is within this method's error, so it may not be stable at all. In the study in r²SCAN, the last electron at a charge of −1 is bound hardly more deeply, if at all, than one that traps itself in the perfect crystal, which gains 1.52 eV with its self-interaction avoided. So it may belong or pass to the host, and that charge may not be stable. HSE06 often makes so wide a gap too narrow, by a few tenths of an eV or, in the widest, by over 2 eV, so levels may lie further from one edge or both than is given, and one just inside the true gap may be missed."], "on_the_method": {"known_error": "Twenty donors' levels were 0.13 eV from measured ones on average, but the eight deeper than 0.1 eV were 0.3 off and the worst 1.2."}}, "run_times": {"this_property": ["Our DFT code, r²SCAN single point (18 atoms, 32 k-points): 17 s on 4 vCPUs (AMD EPYC).", "Our DFT code, HSE06 single point (18 atoms, 32 k-points): 71 s on 16 vCPUs (AMD EPYC).", "Our DFT code, r²SCAN single point with band energies (18 atoms, 64 k-points, bands at 4 k-points): 28 s on 4 vCPUs (AMD EPYC).", "Our DFT code, r²SCAN DFPT Γ-point phonons, permittivity and Born charges with their ground state (18 atoms, 36 k-points, further k-points of its own for the field's response): 55 s on 16 vCPUs (Intel Xeon).", "pydefect, finite-size charge corrections, 13 runs: 2 to 3 s each on 4 vCPUs (AMD EPYC), summing to 27 s.", "Its runs, timed or not, include those on the perfect crystal, and the semilocal search for the defect's structures."]}}